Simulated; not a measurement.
{"material": "amorphous Hf₆₁Al₂₆Zr₁₃ oxynitride with 42% N", "family": "amorphous high-κ oxides", "design": {"base": "Hf", "second": "Zr", "second_percent": 13, "third": "Al", "third_percent": 26, "fourth": null, "fourth_percent": 0, "nitrogen": 42}, "nominal_atomic_percent": {"Al": 10.21, "Hf": 23.96, "N": 25.5, "O": 35.21, "Zr": 5.11}, "method": "One cell of this glass, which learned potentials quenched from the melt and DFT then relaxed. One cell's values scatter about the glass's. Springs kept the hot anions from pairing. So fast a quench leaves more disorder than a real glass has, and the composition may really crystallise or unmix. VASP then calculated the cells in r²SCAN+rVV10 at one k-point, without spin. A cell counts as relaxed if no force is over 0.15 eV/Å. A learned potential proposes how the ions follow a strain or a field, and directions in which it slides are pinned. That can leave one cell's modulus a fifth too high. The moduli are Voigt's averages, an upper bound. Neighbours are counted within 1.32 times the cation's usual distance to its three nearest anions, and their means are over the cations. The mean bond length averages each kind of bond's median. The formation energy is from the elements' crystals and molecules, whose runs had their own cutoff and k-meshes, with no correction. The electrons' responses are plain r²SCAN's. The spectrum is of independent electrons on a finer mesh, with the empty bands raised by HSE06's shift. Tauc's line is fitted where α is 30,000 to 200,000 per cm, and no gap is given where it ends well below the cells' lowest transitions. The index is at 633 nm, from ε∞ in a finite field, with that spectrum's dispersion.", "check_against_measurements": {"summary": "Against measurements on dense films and bulk glasses of oxides and oxynitrides, this method's mean error, and its root-mean-square error in a change, were: density 1% low and 5% (45 cases); Young's modulus 18% low and 21% (29 cases); index 1% high and 3% (34 cases); dielectric constant κ 3% low and 37% (76 cases); Tauc gap 13% low and 23% (31 cases, and 1 with no value). Over amorphous materials of all sorts, they were 1% high and 2% for 50 bond lengths, and 1% high and 13% for 53 coordination numbers. No formation energy or thermal conductivity was compared.", "properties": {"density": {"bar": "met", "least_change_taken_as_resolved": "12%"}, "Young's modulus": {"bar": "missed, with an error in a change of 21% (23% among films), against a bar of 11% and 64% for predicting no change", "least_change_taken_as_resolved": "26%"}, "refractive index": {"bar": "missed, with an error in a change of 4.1% among films, against a bar of 3.5% and 19% for predicting no change", "least_change_taken_as_resolved": "7%"}, "dielectric constant κ": {"bar": "missed, with an error in a change of 37% (45% among films), against a bar of 15% and 90% for predicting no change", "least_change_taken_as_resolved": "57%"}, "Tauc gap": {"bar": "missed, with an error in a change of 23%, against a bar of 9% and 39% for predicting no change", "least_change_taken_as_resolved": "26%"}, "mean bond length": {"bar": "missed, with an error in a change of 2.7% among films, against a bar of 2% and 22% for predicting no change", "least_change_taken_as_resolved": "4%"}, "mean coordination number": {"bar": "missed, with an error in a change of 13% (15% among films), against a bar of 10% and 69% for predicting no change", "least_change_taken_as_resolved": "17%"}}}, "atoms_in_the_cell": {"Al": 10, "Hf": 24, "N": 26, "O": 36, "Zr": 6}, "density_g_per_cm3": 7.874, "youngs_modulus_gpa": 161.085, "mean_coordination": 5.425, "mean_bond_length_angstrom": 2.071, "formation_energy_ev_per_atom": -2.721, "static_dielectric_constant": 20.04, "refractive_index": 2.327, "tauc_gap_ev": 3.626, "bulk_modulus_gpa": 139.899, "shear_modulus_gpa": 61.572, "electronic_dielectric_constant": 5.127, "hse06_gap_between_levels_at_gamma_ev": 3.745, "failures": [], "structure_from_the_learned_potential": {"cubic_cell_side_angstrom": 10.833, "positions_angstrom": {"Al": [[0.483, 9.332, 10.071], [6.57, 7.446, 4.09], [4.168, 3.49, 1.123], [1.989, 2.753, 3.925], [10.054, 8.392, 1.655], [4.9, 9.216, 1.456], [7.55, 8.855, 0.032], [9.381, 3.506, 8.415], [10.098, 3.16, 2.766], [8.867, 5.785, 3.137]], "Hf": [[2.158, 0.239, 6.361], [9.209, 8.574, 4.677], [6.278, 4.727, 8.521], [0.09, 0.122, 3.238], [2.428, 8.986, 3.645], [8.639, 6.512, 9.575], [6.698, 3.356, 3.707], [8.008, 3.738, 0.885], [3.746, 8.077, 6.447], [6.448, 1.624, 7.498], [3.754, 3.614, 6.052], [5.906, 1.072, 0.319], [9.284, 0.913, 0.454], [0.898, 1.245, 9.02], [0.462, 4.205, 10.517], [3.784, 2.687, 9.085], [5.596, 6.158, 0.788], [9.508, 10.178, 7.723], [2.304, 6.957, 0.838], [8.933, 5.19, 6.005], [0.573, 6.504, 8.05], [2.186, 1.201, 1.088], [3.804, 5.681, 3.61], [9.642, 1.788, 5.624]], "N": [[10.096, 5.119, 9.048], [1.851, 2.688, 10.168], [5.19, 3.235, 7.425], [7.529, 8.891, 3.532], [4.99, 4.254, 4.492], [2.827, 7.11, 4.765], [1.616, 5.902, 10.071], [3.487, 9.803, 5.15], [0.186, 0.548, 6.98], [9.641, 10.173, 1.845], [7.867, 5.988, 7.677], [2.184, 0.045, 2.751], [10.635, 6.401, 6.145], [0.236, 2.156, 4.063], [8.514, 2.207, 2.328], [10.091, 10.649, 9.678], [5.13, 6.325, 7.788], [4.702, 4.346, 10.09], [7.219, 5.406, 10.467], [3.083, 1.858, 5.151], [9.216, 10.832, 4.58], [8.012, 6.444, 4.688], [9.976, 4.318, 1.24], [5.415, 1.066, 9.137], [2.8, 1.148, 8.032], [0.461, 8.976, 4.121]], "O": [[5.111, 9.03, 7.904], [0.22, 1.556, 1.373], [2.757, 2.863, 2.274], [2.434, 6.894, 7.544], [0.763, 8.349, 0.696], [1.861, 10.551, 10.198], [3.449, 8.359, 1.958], [5.474, 0.55, 6.177], [5.855, 3.003, 1.621], [8.095, 3.304, 5.191], [2.777, 4.154, 7.827], [8.934, 7.807, 0.418], [5.405, 10.621, 2.432], [7.625, 8.399, 9.154], [7.682, 3.254, 8.212], [7.642, 2.062, 10.61], [10.118, 2.495, 9.643], [9.948, 7.17, 2.935], [10.071, 4.706, 3.91], [4.612, 10.135, 0.002], [7.443, 10.518, 0.582], [3.949, 5.184, 1.609], [4.007, 1.861, 0.334], [4.082, 7.054, 10.58], [8.572, 8.752, 6.601], [10.725, 8.235, 8.751], [6.45, 1.425, 3.992], [2.567, 9.448, 7.56], [8.356, 0.855, 7.22], [1.766, 6.094, 2.495], [2.172, 4.448, 4.617], [10.066, 3.435, 6.822], [5.449, 6.729, 2.922], [6.194, 8.12, 0.865], [5.643, 7.87, 5.532], [7.438, 4.966, 2.439]], "Zr": [[3.496, 5.795, 8.96], [7.73, 10.827, 3.072], [3.96, 10.313, 8.916], [6.696, 7.719, 7.318], [4.595, 0.553, 4.402], [0.864, 6.25, 4.386]]}}, "structure_relaxed_by_dft": {"cubic_cell_side_angstrom": 10.841, "positions_angstrom": {"Al": [[0.469, 9.32, 10.095], [6.565, 7.444, 4.107], [4.17, 3.519, 1.119], [1.995, 2.735, 3.904], [10.024, 8.385, 1.672], [4.875, 9.222, 1.446], [7.543, 8.883, 0.035], [9.412, 3.48, 8.41], [10.068, 3.207, 2.825], [8.852, 5.827, 3.223]], "Hf": [[2.156, 0.223, 6.382], [9.248, 8.603, 4.708], [6.283, 4.764, 8.515], [0.102, 0.124, 3.202], [2.44, 8.982, 3.648], [8.673, 6.552, 9.578], [6.68, 3.378, 3.699], [8.04, 3.771, 0.866], [3.747, 8.078, 6.464], [6.46, 1.654, 7.47], [3.736, 3.608, 6.049], [5.939, 1.13, 0.255], [9.295, 0.923, 0.483], [0.911, 1.222, 9.059], [0.48, 4.181, 10.516], [3.785, 2.708, 9.087], [5.582, 6.175, 0.759], [9.489, 10.186, 7.761], [2.285, 6.95, 0.842], [8.905, 5.186, 6.069], [0.567, 6.489, 8.053], [2.287, 1.132, 1.085], [3.803, 5.692, 3.593], [9.65, 1.781, 5.627]], "N": [[10.083, 5.106, 9.052], [1.881, 2.674, 10.181], [5.191, 3.262, 7.421], [7.57, 8.855, 3.537], [4.989, 4.257, 4.494], [2.835, 7.103, 4.774], [1.601, 5.901, 10.069], [3.48, 9.796, 5.18], [0.184, 0.532, 7.01], [9.596, 10.158, 1.861], [7.853, 6.055, 7.71], [2.238, 0.049, 2.792], [10.602, 6.418, 6.154], [0.232, 2.154, 4.034], [8.571, 2.173, 2.273], [10.106, 10.649, 9.693], [5.131, 6.368, 7.801], [4.723, 4.388, 10.082], [7.239, 5.428, 10.48], [3.062, 1.847, 5.159], [9.229, 10.829, 4.575], [7.982, 6.431, 4.747], [10.027, 4.26, 1.236], [5.433, 1.077, 9.119], [2.81, 1.147, 8.046], [0.478, 9.012, 4.145]], "O": [[5.111, 9.048, 7.925], [0.31, 1.364, 1.297], [2.794, 2.84, 2.269], [2.423, 6.892, 7.535], [0.732, 8.34, 0.72], [1.878, 10.51, 10.19], [3.45, 8.325, 1.957], [5.51, 0.562, 6.156], [5.884, 3.073, 1.602], [8.107, 3.272, 5.172], [2.767, 4.16, 7.828], [8.896, 7.806, 0.444], [5.4, 10.514, 2.529], [7.664, 8.473, 9.155], [7.714, 3.319, 8.12], [7.668, 2.102, 10.571], [10.15, 2.486, 9.64], [9.952, 7.185, 2.979], [10.064, 4.724, 3.932], [4.553, 10.232, 0.061], [7.419, 10.551, 0.582], [3.912, 5.215, 1.585], [4.05, 1.922, 0.305], [4.037, 7.084, 10.57], [8.575, 8.771, 6.612], [10.69, 8.185, 8.807], [6.42, 1.447, 3.926], [2.56, 9.437, 7.584], [8.367, 0.869, 7.226], [1.756, 6.115, 2.524], [2.186, 4.438, 4.6], [10.111, 3.424, 6.816], [5.474, 6.707, 2.907], [6.153, 8.142, 0.802], [5.641, 7.904, 5.536], [7.511, 4.95, 2.469]], "Zr": [[3.487, 5.823, 8.958], [7.701, 10.789, 3.072], [3.955, 10.317, 8.935], [6.704, 7.782, 7.322], [4.579, 0.538, 4.395], [0.866, 6.229, 4.419]]}}, "run_times": ["melt and quench on the learned potential PET-MAD-S 1.6 (with VASP's single points, to correct its pressure), 6 runs (99 to 104 atoms): 2,869 to 5,168 s each on 4 vCPUs (Intel Xeon).", "r²SCAN+rVV10 relaxation in VASP, 6 runs (99 to 104 atoms): 240 to 1,035 s each on 16 vCPUs (AMD EPYC, Intel Xeon).", "r²SCAN response to a field in VASP, 4 runs (99 to 102 atoms): 1,074 to 2,047 s each on 16 vCPUs (AMD EPYC, Intel Xeon).", "r²SCAN+rVV10 force constants in VASP, 4 runs (99 to 102 atoms): 577 to 758 s each on 16 vCPUs (AMD EPYC, Intel Xeon).", "r²SCAN+rVV10 elastic constants in VASP, 6 runs (99 to 104 atoms): 926 to 1,585 s each on 16 vCPUs (AMD EPYC, Intel Xeon).", "HSE06 levels in VASP, 4 runs (99 to 102 atoms): 125 to 273 s each on 16 vCPUs (AMD EPYC, Intel Xeon).", "r²SCAN optical spectrum in VASP, 4 runs (99 to 102 atoms): 616 to 811 s each on 16 vCPUs (AMD EPYC, Intel Xeon)."]}